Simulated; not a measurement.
{"formula": "BaScO3", "space_group": "Pm-3m", "property": "surface energy and work function", "of": {"face": "(1 0 0)", "terminations": ["ScO2, with BaO at 2.09 Å beneath it as cut", "BaO, with ScO2 at 2.09 Å beneath it as cut"]}, "method": {"name": "r²SCAN on a slab", "program": "dft", "known_error": "In our r²SCAN tests on four faces of Fe and Ni, work functions were 0.25 to 1.0 eV too low, and Fe's mean surface energy matched measurement; other magnets' are untested."}, "notes": ["The slab was started in the crystal's magnetic order, and no other was tried at the face.", "The surface stress is rough: in our test on one face of a metal, it went from 0.8 to 1.9 N/m with the mesh and the thickness.", "The moments are sizes, for each element's outermost atoms, however deep those lie. Each is within a sphere whose radius is about 0.4 of its atom's shortest bond, so a change in that bond at the face changes the value by that alone.", "The cut breaks 22.9 Ba–O (2.95 Å) and 5.7 Sc–O (2.09 Å) bonds per nm², for the two new faces together.", "The slab's two sides differ, so its energy and stress are their means, and any pair of numbers is in the order of the terminations.", "The slab is bare and stoichiometric. A learned potential (PET-OMat) chose its cut and starting positions, from which r²SCAN relaxed it, with its middle held. A reconstruction may have been missed, and no other thickness was tried.", "The remaining notes are on the crystal's structure and ground state.", "r²SCAN can give a metal moments that are too large, or that the real one lacks, and can choose the wrong order."], "caution": "The crystal's structure or ground state is in some doubt; see the notes after the results.", "structure": {"cell": {"a": 4.177}, "sites": [["Ba", "1a", 0, 0, 0], ["Sc", "1b", 0.5, 0.5, 0.5], ["O", "3c", 0, 0.5, 0.5]], "relaxed_in": "r²SCAN", "starting_structure": "a calculated one from the Materials Project", "slab": {"atoms": 15, "thickness_A": 12.5, "surface_cell": {"a": 4.18, "b": 4.18, "gamma": 90.0}}}, "values": {"mean_surface_energy_J_per_m2": 0.92, "work_function_eV": [6.05, 4.2], "mean_tensile_surface_stress_averaged_over_directions_N_per_m": 1.4, "outer_atoms_move_out_from_slab_middle_A": [{"Sc": -0.1, "O": 0.02}, {"Ba": -0.25, "O": 0.02}], "moment_within_spheres_of_topmost_atoms_μB": [{"O": 0.53}, {"O": 0.46}], "their_moment_within_spheres_in_the_crystal_μB": [{"O": 0.34}, {"O": 0.34}]}, "ground_state": {"method": "r²SCAN", "program": "dft", "energy_above_hull_meV_per_atom": 101, "magnetic_order": "ferromagnetic"}, "notes_on_the_results": {"notes": ["The remaining notes are on the crystal's structure and ground state.", "The crystal's carriers and moments are those of holes in its anions' p bands. A functional without exact exchange spreads such holes too far, and so can a hybrid on the same symmetric structure. A real crystal would probably trap them, on single anions or in bonds between two, and not be a magnetic metal."]}, "run_times": {"this_property": ["The learned potential PET-OMat, first guess at the structure, which DFT may not use (5 atoms): 7 s on 4 vCPUs (Intel Xeon).", "The learned potential PET-OMat, screening and relaxations of candidate slabs, 3 runs (at most 96 atoms): from 27 s (1 face) to 2.6 min (7 faces) on 16 vCPUs, summing to 4.0 min.", "r²SCAN relaxation in a fixed cell, 2 runs (spin-polarised, cell with vacuum): 21 s (15 atoms, 81 k-points, 5 steps) and 2.1 min (30 atoms, 35 k-points, 7 steps) on 16 vCPUs (AMD EPYC).", "r²SCAN single point, 2 runs (spin-polarised, cell with vacuum): 22 s (15 atoms, 169 k-points) and 2.6 min (30 atoms, 80 k-points) on 16 vCPUs (AMD EPYC).", "r²SCAN single point, 3 runs (5 atoms, spin-polarised): from 26 s (2,704 k-points) to 2.3 min (3,040 k-points) on 4 vCPUs (Intel Xeon 6975P-C), summing to 4.1 min.", "r²SCAN single point (20 atoms, 130 k-points, spin-polarised, cell with vacuum): 2.2 min on 16 vCPUs (Intel Xeon).", "r²SCAN relaxation in a fixed cell (20 atoms, 63 k-points, spin-polarised, cell with vacuum, 6 steps): 4.8 min on 4 vCPUs (Intel Xeon Platinum 8259CL).", "Together these used 3.7 vCPU-hours.", "These runs were for 3 cuts of its faces together."]}}